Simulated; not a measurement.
{"material": "amorphous Y₀.₇Si₀.₃O₁.₄₁N₀.₁₆ on SiGe₃", "family": "amorphous insulators on silicon, germanium and other cubic channels", "design": {"channel": "SiGe3", "host": "Y", "guest": "Si", "share": 0.3, "nitrogen": 0.1}, "what": "one periodic stack of amorphous Y₀.₇Si₀.₃O₁.₄₁N₀.₁₆ and SiGe₃(001), with two interfaces", "formula": "Y35Ge64N9O85Si39", "method": "A stack is periodic, with two abrupt interfaces on SiGe₃(001), and has no native oxide, interlayer, hydrogen or fixed charge. The insulator has just enough extra anions to take the electrons of the faces' cut bonds. The channel is an unstrained, ordered cell of eight atoms, and not a random alloy. The insulator was melted and quenched between the faces by the learned potential PET-MAD, with every mass set to 25 u, under restraints that keep the channel whole, its back bonds free of anions, the anions apart and the film unpolarised. Then r²SCAN relaxed it for up to about eight steps at one k-point, with the channel's inner planes held, and lined up the two sides by the potentials at their atoms. The insulator's edges are medians over 6 cells of the glass alone, which PET-MAD quenched and r²SCAN relaxed. They are from PBE0 with 1/ε∞ of exact exchange, in one snapshot of PET-MAD's zero-point and 300 K vibrations. The channel's edges are HSE06's at r²SCAN's lattice, with the valence edge raised as spin–orbit coupling raises r²SCAN's. The code is our DFT code, but for the channel's lattice and spin–orbit shift and the glass's ε∞, which are VASP's.", "check_against_measurements": {"summary": "This method failed its check, against internal photoemission from one group on 12 channels and photoemission from seven groups on silicon. Between channels, a change in the insulator's conduction edge over the channel's valence edge was 0.68 eV off (root mean square), where 0.5 was allowed and predicting no change gives 0.70. A change of insulator was 0.69 eV off for electrons, against 0.64, and 0.87 for holes, against 0.92. Without silica, both were about twice as far off as predicting no change. Against internal photoemission, the conduction edges of insulators other than silica lay 0.5 eV too low on silicon, on average, and 0.5 eV too high on germanium. Barriers for holes were 0.7 eV too high on average, and Al₂O₃'s and HfO₂'s on silicon 0.9 to 2.3 eV too high. Nine of the alloy channels weren't compared, SiGe among them. The channel's gap, which the barrier for electrons subtracts, is unchecked, as are the density, the permittivity and the bonds.", "properties": {}}, "caveats": ["The potential feels no long-range field, and it sets where the ions near the interface end up, and so the interface's dipole. Melting eight pairs again in r²SCAN moved their mean barriers by up to 0.7 eV, and the standard errors leave that out.", "A stack has a gap if r²SCAN gives it over 0.3 eV at its one k-point. The others are averaged in, and the mean is unsound if they are the majority.", "By our own rule, a cell is partly crystallised if its cations' strongest Bragg peak is over half a perfect crystal's. Glassy ones have 0.15 to 0.4 of it, and some lie between.", "The hybrid's gaps of these glasses can miss those of real films by about 2 eV either way. Silica's is 9.9 eV against a measured 8.9 (Afanas'ev and Stesmans, 2000)."], "this_stack": {"electron_barrier_ev": 2.546, "hole_barrier_ev": 2.347, "r2scan_gap_at_one_k_point_ev": 1.199}, "mean_of_all_stacks": {"electron_barrier_ev": 2.541, "hole_barrier_ev": 2.35, "percent_with_a_gap": 90.0}, "partly_crystallised": false, "strongest_bragg_peak_of_the_cations": 0.18, "mean_atom_of_the_channel_faces": {"bonds_to_insulator_anions": 2.0, "bonds_to_insulator_cations": 0.0, "bonds_along_the_face": 0.0, "share_with_under_four_bonds": 0.0}, "largest_force_left_ev_angstrom": 0.155, "quench_ps": 13.8, "structure_from_learned_potential": {"lattice_angstrom": [[11.229, 0.0, 0.0], [0.0, 11.229, 0.0], [0.0, 0.0, 32.454]], "sites_fractional": [["Ge", 0.0325, 0.034, 0.4395], ["Ge", 0.2504, 0.2384, 0.4223], ["Ge", 0.0355, 0.5157, 0.4361], ["Ge", 0.2323, 0.7524, 0.4442], ["Ge", 0.5243, 0.0027, 0.424], ["Ge", 0.7201, 0.2405, 0.4296], ["Ge", 0.5166, 0.5175, 0.4319], ["Ge", 0.7253, 0.7344, 0.4337], ["Ge", 0.384, 0.1158, 0.3833], ["Ge", 0.3677, 0.6352, 0.3944], ["Ge", 0.8763, 0.1271, 0.3935], ["Ge", 0.8757, 0.6188, 0.3948], ["Si", 0.1345, 0.3854, 0.3864], ["Si", 0.1318, 0.885, 0.3947], ["Si", 0.6222, 0.3816, 0.3861], ["Si", 0.6393, 0.8714, 0.3839], ["Si", 0.2472, 0.9957, 0.3462], ["Si", 0.256, 0.5082, 0.3466], ["Si", 0.7585, 0.0028, 0.3462], ["Si", 0.754, 0.5015, 0.3472], ["Ge", 0.0017, 0.2544, 0.3481], ["Ge", 0.0017, 0.7541, 0.3511], ["Ge", 0.5018, 0.2552, 0.3442], ["Ge", 0.4988, 0.7511, 0.3472], ["Ge", 0.1264, 0.1236, 0.3028], ["Ge", 0.3736, 0.3764, 0.3028], ["Ge", 0.1264, 0.6236, 0.3028], ["Ge", 0.3736, 0.8764, 0.3028], ["Ge", 0.6264, 0.1236, 0.3028], ["Ge", 0.8736, 0.3764, 0.3028], ["Ge", 0.6264, 0.6236, 0.3028], ["Ge", 0.8736, 0.8764, 0.3028], ["Ge", 0.0014, 0.9986, 0.2585], ["Ge", 0.2486, 0.2514, 0.2585], ["Ge", 0.0014, 0.4986, 0.2585], ["Ge", 0.2486, 0.7514, 0.2585], ["Ge", 0.5014, 0.9986, 0.2585], ["Ge", 0.7486, 0.2514, 0.2585], ["Ge", 0.5014, 0.4986, 0.2585], ["Ge", 0.7486, 0.7514, 0.2585], ["Ge", 0.3736, 0.1236, 0.2153], ["Ge", 0.3736, 0.6236, 0.2153], ["Ge", 0.8736, 0.1236, 0.2153], ["Ge", 0.8736, 0.6236, 0.2153], ["Si", 0.1264, 0.3764, 0.2153], ["Si", 0.1264, 0.8764, 0.2153], ["Si", 0.6264, 0.3764, 0.2153], ["Si", 0.6264, 0.8764, 0.2153], ["Si", 0.2486, 0.9986, 0.173], ["Si", 0.2486, 0.4986, 0.173], ["Si", 0.7486, 0.9986, 0.173], ["Si", 0.7486, 0.4986, 0.173], ["Ge", 0.0014, 0.2514, 0.173], ["Ge", 0.0014, 0.7514, 0.173], ["Ge", 0.5014, 0.2514, 0.173], ["Ge", 0.5014, 0.7514, 0.173], ["Ge", 0.1264, 0.1236, 0.1298], ["Ge", 0.3736, 0.3764, 0.1298], ["Ge", 0.1264, 0.6236, 0.1298], ["Ge", 0.3736, 0.8764, 0.1298], ["Ge", 0.6264, 0.1236, 0.1298], ["Ge", 0.8736, 0.3764, 0.1298], ["Ge", 0.6264, 0.6236, 0.1298], ["Ge", 0.8736, 0.8764, 0.1298], ["Ge", 0.0049, 0.9978, 0.0865], ["Ge", 0.2513, 0.2472, 0.086], ["Ge", 0.0035, 0.4958, 0.0828], ["Ge", 0.2534, 0.7481, 0.0833], ["Ge", 0.5056, 0.9945, 0.0819], ["Ge", 0.7512, 0.2461, 0.0835], ["Ge", 0.502, 0.4954, 0.0843], ["Ge", 0.753, 0.7486, 0.0837], ["Ge", 0.3626, 0.1138, 0.0412], ["Ge", 0.3734, 0.6132, 0.0384], ["Ge", 0.8761, 0.1109, 0.0414], ["Ge", 0.8746, 0.6183, 0.0381], ["Si", 0.1331, 0.3681, 0.0414], ["Si", 0.139, 0.8896, 0.0428], ["Si", 0.624, 0.3684, 0.0405], ["Si", 0.6435, 0.8773, 0.0372], ["Si", 0.2279, 0.0226, 0.9911], ["Si", 0.2707, 0.4581, 0.9957], ["Si", 0.7911, 0.9756, 0.9913], ["Si", 0.7263, 0.5065, 0.9976], ["Ge", 0.0187, 0.2248, 0.0007], ["Ge", 0.0045, 0.7715, 0.0045], ["Ge", 0.4793, 0.2459, 0.999], ["Ge", 0.5222, 0.7349, 0.9997], ["Si", 0.3569, 0.507, 0.8038], ["O", 0.6965, 0.4157, 0.7281], ["O", 0.4321, 0.4786, 0.7189], ["O", 0.2106, 0.5069, 0.9534], ["O", 0.119, 0.6421, 0.4517], ["Y", 0.7169, 0.2402, 0.928], ["O", 0.1561, 0.9328, 0.7002], ["O", 0.5099, 0.8193, 0.6307], ["N", 0.6011, 0.2525, 0.8123], ["O", 0.7621, 0.2265, 0.5762], ["O", 0.996, 0.2503, 0.6027], ["Y", 0.2797, 0.4726, 0.604], ["Y", 0.133, 0.294, 0.5097], ["O", 0.1543, 0.1021, 0.6408], ["O", 0.6238, 0.7747, 0.7742], ["O", 0.3069, 0.2936, 0.4712], ["O", 0.664, 0.6391, 0.7028], ["O", 0.2725, 0.7337, 0.8726], ["Y", 0.7571, 0.6658, 0.8027], ["O", 0.5566, 0.7477, 0.5553], ["Y", 0.941, 0.7798, 0.9104], ["O", 0.807, 0.0146, 0.5347], ["O", 0.3069, 0.0642, 0.7784], ["O", 0.2956, 0.9746, 0.9511], ["O", 0.4586, 0.7989, 0.9551], ["O", 0.4431, 0.9204, 0.4586], ["O", 0.9208, 0.3372, 0.7507], ["Y", 0.136, 0.6342, 0.8336], ["O", 0.7377, 0.2977, 0.4782], ["O", 0.2976, 0.4109, 0.5368], ["Si", 0.5035, 0.6986, 0.5983], ["Y", 0.2641, 0.106, 0.7031], ["O", 0.875, 0.09, 0.6648], ["O", 0.7882, 0.8849, 0.6098], ["Y", 0.5292, 0.327, 0.7467], ["N", 0.8345, 0.5039, 0.6624], ["O", 0.7589, 0.7993, 0.4799], ["O", 0.5296, 0.1631, 0.9561], ["O", 0.8599, 0.4646, 0.8145], ["O", 0.5861, 0.8627, 0.8817], ["N", 0.0266, 0.1424, 0.8231], ["Y", 0.1312, 0.8523, 0.5534], ["O", 0.0925, 0.801, 0.803], ["O", 0.2016, 0.1942, 0.5657], ["O", 0.6159, 0.6278, 0.4494], ["Y", 0.7854, 0.8087, 0.5457], ["Si", 0.0977, 0.1423, 0.5968], ["O", 0.3125, 0.9307, 0.573], ["Si", 0.5163, 0.222, 0.6511], ["O", 0.0141, 0.6037, 0.8853], ["O", 0.6349, 0.6552, 0.8586], ["O", 0.0712, 0.6857, 0.7185], ["Y", 0.0077, 0.943, 0.6534], ["O", 0.0165, 0.9872, 0.4924], ["Si", 0.9332, 0.7225, 0.727], ["O", 0.7613, 0.443, 0.9535], ["O", 0.5396, 0.0162, 0.7946], ["Y", 0.9576, 0.9356, 0.8213], ["N", 0.025, 0.0187, 0.5763], ["O", 0.7497, 0.724, 0.9233], ["Y", 0.2109, 0.7997, 0.7483], ["N", 0.8218, 0.8009, 0.8489], ["Y", 0.8114, 0.2549, 0.6998], ["O", 0.0022, 0.9513, 0.8865], ["Y", 0.9699, 0.5718, 0.541], ["Y", 0.0286, 0.1434, 0.8932], ["O", 0.1335, 0.1599, 0.4512], ["Y", 0.6082, 0.5448, 0.9144], ["O", 0.9001, 0.7645, 0.6791], ["O", 0.9721, 0.761, 0.5353], ["O", 0.3814, 0.247, 0.8583], ["O", 0.893, 0.8738, 0.9793], ["O", 0.7534, 0.0522, 0.952], ["Si", 0.5233, 0.9512, 0.6578], ["O", 0.1232, 0.1169, 0.9764], ["Y", 0.4337, 0.8679, 0.522], ["Si", 0.6276, 0.1053, 0.822], ["O", 0.5897, 0.5986, 0.6176], ["O", 0.8767, 0.8288, 0.7563], ["O", 0.7617, 0.0542, 0.8148], ["Y", 0.6991, 0.9455, 0.7498], ["Y", 0.732, 0.7319, 0.6453], ["O", 0.1059, 0.5451, 0.5853], ["Y", 0.4712, 0.9905, 0.916], ["O", 0.4859, 0.5711, 0.8037], ["N", 0.9566, 0.2053, 0.5234], ["Y", 0.9839, 0.422, 0.9071], ["N", 0.5401, 0.0787, 0.6297], ["Si", 0.9384, 0.4687, 0.772], ["O", 0.3865, 0.9645, 0.8534], ["Si", 0.7614, 0.5309, 0.7074], ["Y", 0.331, 0.3964, 0.903], ["Y", 0.3967, 0.1215, 0.5759], ["O", 0.472, 0.4596, 0.4804], ["O", 0.4222, 0.2867, 0.6191], ["O", 0.2861, 0.4983, 0.847], ["O", 0.7168, 0.1466, 0.7392], ["Y", 0.6585, 0.1582, 0.5173], ["O", 0.4523, 0.2114, 0.6966], ["Y", 0.4859, 0.6582, 0.7361], ["Si", 0.947, 0.0562, 0.5315], ["O", 0.1102, 0.7911, 0.6218], ["Si", 0.7026, 0.7761, 0.8795], ["O", 0.0783, 0.4898, 0.781], ["O", 0.3692, 0.3579, 0.9779], ["O", 0.3823, 0.8404, 0.7858], ["O", 0.8149, 0.6376, 0.5856], ["Si", 0.5264, 0.264, 0.8591], ["N", 0.868, 0.587, 0.7437], ["O", 0.529, 0.0279, 0.5387], ["O", 0.0273, 0.4505, 0.4862], ["O", 0.1348, 0.3184, 0.8894], ["O", 0.3645, 0.6581, 0.601], ["O", 0.6182, 0.6019, 0.9845], ["O", 0.2534, 0.7967, 0.4963], ["Y", 0.282, 0.7016, 0.9357], ["O", 0.8737, 0.4145, 0.5633], ["O", 0.196, 0.2577, 0.7363], ["N", 0.5682, 0.3579, 0.8961], ["Y", 0.7279, 0.4572, 0.608], ["O", 0.4218, 0.5744, 0.915], ["O", 0.3508, 0.3742, 0.7841], ["O", 0.6404, 0.9178, 0.6849], ["O", 0.481, 0.2611, 0.5276], ["Si", 0.3961, 0.9762, 0.8039], ["Si", 0.8977, 0.2737, 0.5649], ["O", 0.182, 0.4903, 0.6621], ["O", 0.6504, 0.2824, 0.6522], ["O", 0.0847, 0.7382, 0.959], ["Y", 0.2339, 0.455, 0.7263], ["Y", 0.2926, 0.817, 0.6466], ["O", 0.2791, 0.6051, 0.7763], ["Y", 0.4498, 0.7457, 0.8444], ["O", 0.6193, 0.1157, 0.4481], ["O", 0.3954, 0.9611, 0.68], ["Y", 0.0292, 0.6031, 0.6466], ["Y", 0.2079, 0.2262, 0.8038], ["O", 0.9528, 0.2731, 0.9545], ["O", 0.5877, 0.1189, 0.8725], ["Y", 0.8541, 0.2455, 0.8112], ["Si", 0.3988, 0.36, 0.5056], ["O", 0.8621, 0.2661, 0.881], ["Y", 0.7454, 0.0672, 0.6177], ["O", 0.3332, 0.7232, 0.701]]}, "structure_after_r2scan": {"lattice_angstrom": [[11.229, 0.0, 0.0], [0.0, 11.229, 0.0], [0.0, 0.0, 32.454]], "sites_fractional": [["Ge", 0.0262, 0.0345, 0.4394], ["Ge", 0.2458, 0.2358, 0.4235], ["Ge", 0.0331, 0.5155, 0.4356], ["Ge", 0.2255, 0.7518, 0.4446], ["Ge", 0.5202, 0.0, 0.4248], ["Ge", 0.7148, 0.2384, 0.4301], ["Ge", 0.5136, 0.5146, 0.432], ["Ge", 0.7222, 0.7315, 0.4355], ["Ge", 0.3799, 0.114, 0.3846], ["Ge", 0.3649, 0.634, 0.3958], ["Ge", 0.8716, 0.1267, 0.394], ["Ge", 0.8722, 0.6177, 0.3953], ["Si", 0.1341, 0.3842, 0.3871], ["Si", 0.1283, 0.8858, 0.3954], ["Si", 0.6188, 0.3787, 0.3865], ["Si", 0.6371, 0.8695, 0.3854], ["Si", 0.2455, 0.9947, 0.346], ["Si", 0.2554, 0.5072, 0.3465], ["Si", 0.7559, 0.0001, 0.3464], ["Si", 0.7515, 0.4994, 0.3472], ["Ge", 0.0004, 0.2528, 0.3482], ["Ge", 1.0, 0.7527, 0.3509], ["Ge", 0.4989, 0.2525, 0.3444], ["Ge", 0.4974, 0.7498, 0.3475], ["Ge", 0.1264, 0.1236, 0.3028], ["Ge", 0.3736, 0.3764, 0.3028], ["Ge", 0.1264, 0.6236, 0.3028], ["Ge", 0.3736, 0.8764, 0.3028], ["Ge", 0.6264, 0.1236, 0.3028], ["Ge", 0.8736, 0.3764, 0.3028], ["Ge", 0.6264, 0.6236, 0.3028], ["Ge", 0.8736, 0.8764, 0.3028], ["Ge", 0.0014, 0.9986, 0.2585], ["Ge", 0.2486, 0.2514, 0.2585], ["Ge", 0.0014, 0.4986, 0.2585], ["Ge", 0.2486, 0.7514, 0.2585], ["Ge", 0.5014, 0.9986, 0.2585], ["Ge", 0.7486, 0.2514, 0.2585], ["Ge", 0.5014, 0.4986, 0.2585], ["Ge", 0.7486, 0.7514, 0.2585], ["Ge", 0.3736, 0.1236, 0.2153], ["Ge", 0.3736, 0.6236, 0.2153], ["Ge", 0.8736, 0.1236, 0.2153], ["Ge", 0.8736, 0.6236, 0.2153], ["Si", 0.1264, 0.3764, 0.2153], ["Si", 0.1264, 0.8764, 0.2153], ["Si", 0.6264, 0.3764, 0.2153], ["Si", 0.6264, 0.8764, 0.2153], ["Si", 0.2486, 0.9986, 0.173], ["Si", 0.2486, 0.4986, 0.173], ["Si", 0.7486, 0.9986, 0.173], ["Si", 0.7486, 0.4986, 0.173], ["Ge", 0.0014, 0.2514, 0.173], ["Ge", 0.0014, 0.7514, 0.173], ["Ge", 0.5014, 0.2514, 0.173], ["Ge", 0.5014, 0.7514, 0.173], ["Ge", 0.1264, 0.1236, 0.1298], ["Ge", 0.3736, 0.3764, 0.1298], ["Ge", 0.1264, 0.6236, 0.1298], ["Ge", 0.3736, 0.8764, 0.1298], ["Ge", 0.6264, 0.1236, 0.1298], ["Ge", 0.8736, 0.3764, 0.1298], ["Ge", 0.6264, 0.6236, 0.1298], ["Ge", 0.8736, 0.8764, 0.1298], ["Ge", 0.0013, 0.0026, 0.0863], ["Ge", 0.2486, 0.2485, 0.0862], ["Ge", 0.0012, 0.498, 0.0832], ["Ge", 0.2509, 0.7494, 0.0839], ["Ge", 0.5043, 0.9957, 0.0832], ["Ge", 0.7497, 0.2477, 0.0838], ["Ge", 0.499, 0.4978, 0.0848], ["Ge", 0.7528, 0.7487, 0.0838], ["Ge", 0.361, 0.1133, 0.0422], ["Ge", 0.3704, 0.6164, 0.0385], ["Ge", 0.877, 0.1201, 0.0398], ["Ge", 0.8727, 0.6186, 0.0371], ["Si", 0.1293, 0.3711, 0.0415], ["Si", 0.1331, 0.8893, 0.0436], ["Si", 0.6194, 0.3694, 0.0414], ["Si", 0.6413, 0.8806, 0.0387], ["Si", 0.224, 0.021, 0.9933], ["Si", 0.2657, 0.4628, 0.9965], ["Si", 0.7849, 0.9805, 0.9931], ["Si", 0.7195, 0.5072, 0.9987], ["Ge", 0.0196, 0.2343, 0.9967], ["Ge", 0.9976, 0.7764, 0.004], ["Ge", 0.4724, 0.2496, 0.0002], ["Ge", 0.5205, 0.7394, 0.0015], ["Si", 0.3731, 0.5126, 0.803], ["O", 0.6947, 0.4086, 0.7311], ["O", 0.4184, 0.4836, 0.7138], ["O", 0.2044, 0.5116, 0.955], ["O", 0.1096, 0.6451, 0.453], ["Y", 0.7032, 0.244, 0.9267], ["O", 0.1394, 0.9496, 0.7059], ["O", 0.5055, 0.8192, 0.6327], ["N", 0.5935, 0.2561, 0.8135], ["O", 0.7507, 0.2359, 0.5748], ["O", 0.9823, 0.2514, 0.6024], ["Y", 0.2693, 0.4791, 0.6039], ["Y", 0.1257, 0.2952, 0.5099], ["O", 0.1415, 0.1054, 0.6416], ["O", 0.5906, 0.7813, 0.7797], ["O", 0.3019, 0.2874, 0.4727], ["O", 0.6692, 0.6377, 0.71], ["O", 0.2805, 0.7455, 0.8745], ["Y", 0.7271, 0.6646, 0.8009], ["O", 0.5567, 0.7487, 0.5573], ["Y", 0.9321, 0.7759, 0.9091], ["O", 0.7979, 0.0167, 0.5369], ["O", 0.2971, 0.1006, 0.7804], ["O", 0.2895, 0.9679, 0.9536], ["O", 0.4608, 0.8035, 0.9565], ["O", 0.4452, 0.917, 0.4608], ["O", 0.9238, 0.3395, 0.7529], ["Y", 0.1502, 0.6435, 0.8351], ["O", 0.73, 0.2966, 0.4787], ["O", 0.2897, 0.4127, 0.5368], ["Si", 0.5032, 0.7, 0.6003], ["Y", 0.2549, 0.119, 0.7051], ["O", 0.8683, 0.0906, 0.6647], ["O", 0.7694, 0.8855, 0.6127], ["Y", 0.5155, 0.3435, 0.7491], ["N", 0.8333, 0.4986, 0.6669], ["O", 0.7536, 0.7906, 0.4829], ["O", 0.5163, 0.1684, 0.9562], ["O", 0.8804, 0.4464, 0.8222], ["O", 0.5798, 0.8748, 0.8811], ["N", 0.0123, 0.1349, 0.8209], ["Y", 0.1216, 0.8562, 0.554], ["O", 0.088, 0.8006, 0.8039], ["O", 0.1923, 0.1972, 0.5672], ["O", 0.6142, 0.6223, 0.4502], ["Y", 0.7768, 0.8101, 0.549], ["Si", 0.0861, 0.1446, 0.5973], ["O", 0.3045, 0.9282, 0.5751], ["Si", 0.5179, 0.2197, 0.6539], ["O", 0.0182, 0.6096, 0.8829], ["O", 0.6096, 0.6635, 0.8593], ["O", 0.0658, 0.6834, 0.7227], ["Y", 0.0036, 0.9488, 0.6575], ["O", 0.0052, 0.9885, 0.4922], ["Si", 0.9268, 0.7164, 0.7307], ["O", 0.7471, 0.4415, 0.9547], ["O", 0.5253, 0.0287, 0.7956], ["Y", 0.9479, 0.9302, 0.8204], ["N", 0.0155, 0.0215, 0.5763], ["O", 0.7381, 0.7268, 0.9225], ["Y", 0.2021, 0.8093, 0.7477], ["N", 0.8073, 0.7929, 0.8469], ["Y", 0.8159, 0.2544, 0.701], ["O", 0.9871, 0.9482, 0.8859], ["Y", 0.9641, 0.5765, 0.5395], ["Y", 0.0126, 0.141, 0.8898], ["O", 0.1263, 0.16, 0.4518], ["Y", 0.5968, 0.5536, 0.9167], ["O", 0.8966, 0.76, 0.6824], ["O", 0.9627, 0.7654, 0.5373], ["O", 0.3723, 0.2589, 0.859], ["O", 0.8845, 0.8781, 0.98], ["O", 0.7418, 0.0589, 0.9549], ["Si", 0.5145, 0.9521, 0.6601], ["O", 0.1242, 0.1189, 0.9784], ["Y", 0.4281, 0.8669, 0.5239], ["Si", 0.6148, 0.1095, 0.8252], ["O", 0.5895, 0.6012, 0.6206], ["O", 0.8597, 0.8212, 0.7583], ["O", 0.743, 0.0468, 0.8195], ["Y", 0.6878, 0.9487, 0.7546], ["Y", 0.7262, 0.7348, 0.6503], ["O", 0.101, 0.5536, 0.5829], ["Y", 0.4631, 0.9966, 0.9177], ["O", 0.5122, 0.5385, 0.7925], ["N", 0.948, 0.2076, 0.5232], ["Y", 0.9664, 0.4221, 0.8896], ["N", 0.5435, 0.0773, 0.6324], ["Si", 0.9453, 0.4653, 0.7771], ["O", 0.3763, 0.9819, 0.854], ["Si", 0.7631, 0.5243, 0.7123], ["Y", 0.329, 0.4058, 0.9041], ["Y", 0.3887, 0.1214, 0.5792], ["O", 0.4656, 0.4569, 0.4805], ["O", 0.42, 0.2801, 0.6224], ["O", 0.3192, 0.5187, 0.8488], ["O", 0.7505, 0.1387, 0.7457], ["Y", 0.6455, 0.1605, 0.5178], ["O", 0.4584, 0.2109, 0.7002], ["Y", 0.477, 0.6587, 0.7324], ["Si", 0.9378, 0.059, 0.5316], ["O", 0.1018, 0.7976, 0.6233], ["Si", 0.69, 0.779, 0.8788], ["O", 0.0868, 0.4893, 0.7846], ["O", 0.3603, 0.358, 0.9798], ["O", 0.3575, 0.8737, 0.7848], ["O", 0.8234, 0.6405, 0.5929], ["Si", 0.5165, 0.2737, 0.8593], ["N", 0.8667, 0.5799, 0.7501], ["O", 0.5189, 0.0287, 0.5411], ["O", 0.0221, 0.451, 0.4859], ["O", 0.1225, 0.3252, 0.8739], ["O", 0.3641, 0.6589, 0.6012], ["O", 0.617, 0.6082, 0.9868], ["O", 0.2473, 0.7986, 0.4965], ["Y", 0.2804, 0.7107, 0.9378], ["O", 0.8689, 0.4209, 0.5633], ["O", 0.1854, 0.2765, 0.7324], ["N", 0.5581, 0.3681, 0.8964], ["Y", 0.7282, 0.4581, 0.6118], ["O", 0.414, 0.5719, 0.9265], ["O", 0.3365, 0.3851, 0.7832], ["O", 0.6172, 0.9109, 0.6924], ["O", 0.4723, 0.2624, 0.5297], ["Si", 0.378, 0.0052, 0.8045], ["Si", 0.8874, 0.279, 0.5636], ["O", 0.1702, 0.5011, 0.6604], ["O", 0.6523, 0.2811, 0.6539], ["O", 0.0775, 0.7458, 0.9584], ["Y", 0.2237, 0.4682, 0.7251], ["Y", 0.2879, 0.8175, 0.6437], ["O", 0.3025, 0.6252, 0.7796], ["Y", 0.4448, 0.7786, 0.8385], ["O", 0.6136, 0.1145, 0.4486], ["O", 0.3787, 0.9681, 0.6761], ["Y", 0.0145, 0.6095, 0.6441], ["Y", 0.1817, 0.2527, 0.8048], ["O", 0.9662, 0.28, 0.9483], ["O", 0.5747, 0.1287, 0.8751], ["Y", 0.8406, 0.2313, 0.8069], ["Si", 0.3912, 0.3593, 0.5062], ["O", 0.8443, 0.2522, 0.8792], ["Y", 0.7444, 0.0728, 0.6158], ["O", 0.3218, 0.7296, 0.7004]]}, "definitions": "The barrier for holes is the channel's valence edge less the insulator's, and that for electrons is the insulator's conduction edge less the channel's. By our own rule, the glass's valence edge passes over one filled level for every 20 anions, which in oxides usually puts it 0.2 to 0.7 eV under the highest, and with nitrogen can put it further. Its conduction edge passes over up to as many empty levels that are spread over fewer than ten atoms.", "run_times": ["r²SCAN and HSE06 on the channel's crystal in our DFT code (8 atoms): 227 s on 16 vCPUs (AMD EPYC).", "melt, quench and vibrations of the glass with PET-MAD, 6 runs (103 atoms): 1,673 to 2,345 s each on 4 vCPUs (AMD EPYC).", "r²SCAN relaxation of the glass in our DFT code, 6 runs (103 atoms): 147 to 451 s each on 16 vCPUs (AMD EPYC, Intel Xeon).", "levels of the glass in our DFT code, once with HSE06 and twice with dielectric-dependent PBE0, 6 runs (103 atoms): 207 to 325 s each on 16 vCPUs (AMD EPYC, Intel Xeon).", "melt and quench of the insulator on the channel with PET-MAD, 10 runs (232 atoms): 556 to 2,090 s each on 16 vCPUs (AMD EPYC, Intel Xeon).", "r²SCAN relaxation of the stack in our DFT code, 10 runs (232 atoms): 200 to 731 s each on 16 vCPUs (AMD EPYC, Intel Xeon)."]}